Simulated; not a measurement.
{"formula": "Al8SbAs7", "space_group": "F-43m", "property": "phonon spectrum", "method": {"name": "harmonic phonons by finite displacements in r²SCAN", "program": "The DFT code for the forces and phonopy 4.13 for the interpolation, with our own scripts for the force constants and sums", "known_error": "In our tests of r²SCAN on insulators without moments, the highest optical frequency at Γ, without any longitudinal shift, was typically 1.3% from the measured one (91 crystals) and the entropy at 298 K 1.2% (62), with nine in ten within about 6 and 4%, but one soft polar mode was 30% too low."}, "notes": ["The force constants are from frozen waves at 3 distinct wavevectors, on a superlattice that is at least 16 Å across.", "The LO–TO splitting is from Born charges and ε∞ found by perturbation theory with r²SCAN.", "The sums over the modes are given whether or not the crystal survives to each temperature, and leave out anharmonicity and thermal expansion.", "An instability between the calculated wavevectors could be missed, as could a weak one to a uniform strain.", "The Debye temperature is that of a Debye spectrum with the same mean frequency, and can lie far from the usual one, which rests on the sound waves.", "The dispersion's lines are in the reciprocal axes of the conventional cell, and run from Γ up to the wave that doubles the primitive cell. A point with * is interpolated, which is least sure for the lowest branches, and can make a real mode imaginary. At ζ = 0 the longitudinal modes have their shift for that direction.", "The values leave out spin–orbit coupling.", "The remaining notes are on the crystal's structure and ground state.", "The gap in r²SCAN is typically 20 to 30% too narrow, by our tests.", "With spin–orbit coupling a gap in r²SCAN is usually too narrow, so it needn't be nearer the real one than the gap without."], "values": {"has_imaginary_modes": false, "highest_frequency_cm-1": 394, "optical_frequencies_at_gamma_cm-1": [68, 68, 68, 76, 76, 76, 76, 76, 102, 102, 102, 104, 104, 104, 203, 203, 203, 210, 210, 210, 213, 314, 314, 314, 321, 321, 321, 336, 336, 339, 339, 339, 343, 343, 343, 352, 352, 352, 365, 365, 365, 366, 383, 383, 394], "frequencies_at_zone_boundary_cm-1": {"L": [58, 58, 63, 63, 89, 89, 93, 101, 101, 101, 108, 128, 128, 133, 133, 134, 143, 147, 184, 184, 189, 189, 192, 194, 314, 318, 318, 321, 321, 324, 324, 325, 332, 336, 337, 337, 340, 340, 346, 346, 356, 356, 360, 361, 361, 368, 375, 382], "X": [75, 75, 87, 87, 90, 91, 91, 91, 110, 123, 123, 130, 133, 133, 138, 138, 146, 148, 172, 172, 176, 178, 190, 190, 318, 318, 321, 322, 322, 322, 325, 326, 326, 326, 337, 337, 339, 340, 341, 341, 341, 345, 352, 354, 355, 355, 387, 388]}, "dispersion_cm-1": {"(ζ, 0, 0)": {"ζ = 0": [0, 0, 0, 68, 68, 68, 76, 76, 76, 76, 76, 102, 102, 102, 104, 104, 104, 203, 203, 203, 210, 210, 210, 213, 314, 314, 314, 321, 321, 321, 336, 336, 339, 339, 341, 343, 343, 343, 352, 352, 364, 365, 365, 366, 383, 383, 389, 394], "ζ = 1/2*": [47, 47, 76, 76, 78, 83, 84, 91, 98, 98, 101, 102, 102, 115, 115, 118, 121, 191, 192, 192, 194, 200, 201, 201, 314, 315, 315, 320, 322, 322, 332, 333, 333, 335, 340, 341, 341, 342, 348, 348, 356, 358, 359, 359, 365, 371, 388, 389], "ζ = 1": [75, 75, 87, 87, 90, 91, 91, 91, 110, 123, 123, 130, 133, 133, 138, 138, 146, 148, 172, 172, 176, 178, 190, 190, 318, 318, 321, 322, 322, 322, 325, 326, 326, 326, 337, 337, 339, 340, 341, 341, 341, 345, 352, 354, 355, 355, 387, 388]}, "(ζ, ζ, 0)": {"ζ = 0": [0, 0, 0, 68, 68, 68, 76, 76, 76, 76, 76, 102, 102, 102, 104, 104, 104, 203, 203, 203, 210, 210, 210, 213, 314, 314, 314, 321, 321, 321, 336, 336, 339, 339, 341, 343, 343, 343, 352, 352, 364, 365, 365, 366, 383, 383, 389, 394], "ζ = 1/2*": [50, 72, 76, 82, 88, 91, 98, 98, 104, 106, 111, 112, 115, 116, 122, 126, 139, 173, 174, 184, 189, 192, 195, 198, 315, 315, 316, 320, 320, 324, 325, 332, 333, 337, 337, 340, 341, 343, 344, 346, 349, 349, 358, 366, 366, 367, 374, 380], "ζ = 1": [75, 75, 87, 87, 90, 91, 91, 91, 110, 123, 123, 130, 133, 133, 138, 138, 146, 148, 172, 172, 176, 178, 190, 190, 318, 318, 321, 322, 322, 322, 325, 326, 326, 326, 337, 337, 339, 340, 341, 341, 341, 345, 352, 354, 355, 355, 387, 388]}, "(ζ, ζ, ζ)": {"ζ = 0": [0, 0, 0, 68, 68, 68, 76, 76, 76, 76, 76, 102, 102, 102, 104, 104, 104, 203, 203, 203, 210, 210, 210, 213, 314, 314, 314, 321, 321, 321, 336, 336, 339, 339, 341, 343, 343, 343, 352, 352, 364, 365, 365, 366, 383, 383, 389, 394], "ζ = 1/4*": [34, 34, 70, 70, 76, 81, 81, 83, 91, 100, 100, 103, 103, 104, 116, 117, 117, 189, 196, 196, 202, 202, 202, 205, 314, 315, 315, 321, 321, 322, 332, 332, 337, 337, 339, 340, 343, 343, 349, 349, 357, 357, 358, 368, 374, 374, 384, 386], "ζ = 1/2": [58, 58, 63, 63, 89, 89, 93, 101, 101, 101, 108, 128, 128, 133, 133, 134, 143, 147, 184, 184, 189, 189, 192, 194, 314, 318, 318, 321, 321, 324, 324, 325, 332, 336, 337, 337, 340, 340, 346, 346, 356, 356, 360, 361, 361, 368, 375, 382]}}, "density_of_states": {"bin_width_cm-1": 20, "percent_of_modes": [0, 0, 1, 5, 9, 12, 7, 2, 3, 9, 1, 0, 0, 0, 0, 7, 18, 16, 7, 2]}, "mean_frequency_cm-1": 233, "mean_frequency_by_element_cm-1": {"Al": 298, "Sb": 134, "As": 173}, "debye_temperature_of_the_mean_frequency_K": 448, "widest_gap_cm-1": 101, "branch_groups": [{"branches": 24, "range_cm-1": [0, 213], "kinetic_energy_percent": {"As": 70, "Al": 19, "Sb": 11}}, {"branches": 24, "range_cm-1": [314, 394], "kinetic_energy_percent": {"Al": 81, "As": 17}}], "zero_point_energy_meV_per_atom": 43.4, "vibrational_free_energy_meV_per_atom": {"50 K": 43, "100 K": 40, "200 K": 26, "298 K": 2, "600 K": -112, "1000 K": -321}, "vibrational_entropy_J_per_K_mol_atoms": {"50 K": 2.5, "100 K": 8.2, "200 K": 19.1, "298 K": 27.4, "600 K": 43.7, "1000 K": 56.2}, "isochoric_heat_capacity_J_per_K_mol_atoms": {"50 K": 5.2, "100 K": 11.7, "200 K": 19.3, "298 K": 22.0, "600 K": 24.2, "1000 K": 24.7}, "isochoric_specific_heat_at_298_K_J_per_g_K": 0.409, "mean_on_site_force_constant_N_per_m": {"Al": 156, "Sb": 187, "As": 169}, "rms_displacement_along_one_axis_at_298_K_Å": {"Al": 0.092, "Sb": 0.089, "As": 0.086}, "rms_displacement_along_one_axis_at_0_K_Å": {"Al": 0.052, "Sb": 0.038, "As": 0.041}}, "structure": {"cell": {"a": 11.485}, "sites": [["Al", "16e", 0.13, 0.13, 0.13], ["Al", "16e", 0.6246, 0.6246, 0.6246], ["Sb", "4a", 0, 0, 0], ["As", "4b", 0.5, 0.5, 0.5], ["As", "24g", 0.5004, 0.25, 0.25]], "relaxed_in": "r²SCAN", "starting_structure": "an ordered model of a disordered alloy, made by putting other elements into a structure from the Materials Project or the Crystallography Open Database and relaxing it with the learned potential PET-OMat"}, "ground_state": {"method": "r²SCAN", "program": "dft", "energy_above_hull_meV_per_atom": 20, "magnetic_order": "none"}, "notes_on_the_results": {"notes": ["The optical frequencies at Γ are without the shift of the longitudinal modes, which takes none above the highest.", "The zone's boundary is listed only where a wave doubles the cell. The softest mode there has 41% of its kinetic energy on As, 37% on Sb and 22% on Al, and moves the atoms mostly across the wavevector. Sb moves furthest."]}, "run_times": {"this_property": ["r²SCAN single point (16 atoms, 4×4×4 k-mesh): 14 s on 4 vCPUs (AMD EPYC).", "r²SCAN single point, 26 runs: from 9 s (16 atoms, 4×4×4 k-mesh) to 24 s (32 atoms, 32 k-points) on 16 vCPUs (AMD EPYC), summing to 7.8 min.", "r²SCAN DFPT permittivity and Born charges with their ground state (16 atoms, 4×4×4 k-mesh, further k-points of its own for the field's response): 18 s on 16 vCPUs (AMD EPYC).", "phonopy, phonon spectrum and thermal properties from given force constants (16 atoms): 3 s on 4 vCPUs (AMD EPYC).", "phonopy, phonon density of states from given force constants (16 atoms): 2 s on 4 vCPUs (AMD EPYC).", "phonopy, phonon dispersion from given force constants (16 atoms): 2 s on 4 vCPUs (AMD EPYC).", "Together these used 2.2 vCPU-hours."]}}